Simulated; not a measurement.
{"formula": "Sb0.75Bi0.25", "space_group": "R-3m", "property": "random alloy", "of": {"alloy": "Sb1-xBix", "x": 0.25}, "method": {"name": "r²SCAN+rVV10 on a special quasirandom cell of 60 atoms, at 0 K and without the entropy of mixing", "program": "The DFT code, and icet 4.0 for the arrangement", "known_error": "In our tests on eight alloys of two metals, the mixing energy missed the measured or fitted one by 17 meV per atom on average, and by 48 in Cu–Au."}, "notes": ["Those differ slightly, which adds to the error of any difference between the runs, and can by itself fail a check.", "Neither end member was found to have moments, and the cell was calculated without spin.", "The distances are means over each shared site's 3 nearest atoms.", "The formation energy is relative to rhombohedral Sb and rhombohedral Bi."], "structure": {"cell": {"a": 4.379, "c": 11.58}, "sites": [[{"Sb": 0.75, "Bi": 0.25}, "6c", 0, 0, 0.2328]], "relaxed_in": "r²SCAN+rVV10", "starting_structure": "one between the relaxed Sb and Bi, both begun in the structure of Sb, which is a measured one from the Crystallography Open Database"}, "values": {"mixing_energy_meV_per_atom": 4.3, "interaction_parameter_eV_per_shared_site": 0.023, "formation_energy_eV_per_atom": 0.004, "density_g_per_cm3": 7.44, "volume_Å3_per_atom": 32.05, "volume_above_vegards_law_percent": 0.7, "mean_nearest_neighbour_distances_Å": {"Sb–Sb": 2.92, "Sb–Bi": 3.0, "Bi–Bi": 3.06}}, "ground_state": {"method": "r²SCAN+rVV10", "program": "dft", "energy_above_hull_meV_per_atom": 11}, "notes_on_the_results": {"notes": ["Among measured and predicted phases the hull is of BiSb (R3m) and Sb in its lowest form, and lies 7 meV per atom below the end members in this structure, from which the mixing energy is taken.", "The mixing energy takes the end members on the cell's own k-points, and would be 5.4 meV per atom with them on their usual meshes. In our tests on small cells of metals, the k-points left errors of up to 4 meV per atom in the mixing energy.", "The structure is the supercell's average, in Sb's symmetry, and the atoms lie up to 0.10 Å from its sites. A learned potential took the relaxation's first steps, and DFT finished it.", "Another structure of this formula, one built by analogy with a form of SnP₃, in space group R-3m, lies 4 meV per atom below the crystal, which counts as a tie, and has nearly the same volume."]}, "run_times": {"this_property": ["r²SCAN+rVV10 single point, 4 runs (2 atoms): from 3 s (162 k-points, spin-polarised) to 18 s (1,920 k-points) on 4 vCPUs (AMD EPYC), summing to 43 s.", "r²SCAN+rVV10 single point (60 atoms, 4×4×4 k-mesh): 3.5 min on 16 vCPUs (AMD EPYC).", "r²SCAN+rVV10 relaxation, 3 runs (2 atoms): from 5 s (320 k-points, 9 steps) to 10 s (11×11×11 k-mesh, 8 steps) on 4 vCPUs (AMD EPYC), summing to 25 s.", "r²SCAN+rVV10 relaxation, 3 runs: from 9 s (2 atoms, 15×15×15 k-mesh, 5 steps) to 4.0 min (60 atoms, 3×3×3 k-mesh, 7 steps) on 16 vCPUs (AMD EPYC), summing to 4.4 min.", "r²SCAN+rVV10 single point with band energies, 6 runs (2 atoms, 9×9×9 k-mesh): from 4 s (bands at 62 k-points) to 7 s (bands at 360 k-points) on 4 vCPUs (AMD EPYC), summing to 32 s.", "r²SCAN+rVV10 single point with band energies, 2 runs (2 atoms, 9×9×9 k-mesh): 4 s (bands at 1,315 k-points) and 5 s (bands at 1,077 k-points) on 16 vCPUs (AMD EPYC).", "r²SCAN+rVV10 single point with density of states (2 atoms, 13×13×13 k-mesh): 9 s on 4 vCPUs (AMD EPYC).", "r²SCAN+rVV10+SOC single point with density of states (2 atoms, 13×13×13 k-mesh): 6 s on 16 vCPUs (AMD EPYC).", "r²SCAN+rVV10+SOC single point with band energies (2 atoms, 13×13×13 k-mesh, bands at 10 k-points): 7 s on 16 vCPUs (AMD EPYC).", "The learned potential PET-MAD, first guess at the structure, which DFT may not use (2 atoms): 9 s on 4 vCPUs (AMD EPYC).", "The learned potential PET-MAD, relaxations of the shaken end members, with the choice of their supercell, 2 runs: 20 s (60 atoms) and 32 s (70 atoms) on 4 vCPUs (AMD EPYC).", "HSE06 single point with band energies (2 atoms, 7×7×7 k-mesh, bands at 7 k-points): 10 s on 16 vCPUs (AMD EPYC).", "HSE06 single point with band energies (2 atoms, 6×6×6 k-mesh, bands at 7 k-points): 25 s on 16 vCPUs (AMD EPYC).", "icet and the learned potential PET-MAD, search for a special quasirandom structure, and its relaxation to start DFT from (60 atoms): 31 s on 4 vCPUs (AMD EPYC).", "Together these used 2.6 vCPU-hours.", "Of these, the runs added for a random alloy's supercell (methods run: r²SCAN+rVV10, a learned potential, HSE06) used 2.5 vCPU-hours.", "A calculation may also rest on runs that weren't added for it.", "Its runs, timed or not, include those on its pure end members."]}}